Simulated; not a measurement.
{"formula": "BaAg2BS4", "space_group": "I-42m", "property": "plasma frequency and Fermi velocity", "method": {"name": "r²SCAN", "program": "The DFT code and BoltzTraP2 26.3.1", "known_error": "In our tests on 28 metals, its plasma frequencies missed the measured ones by 13% in the median and were mostly too high, most of all in the magnets Fe and FeSn, at 1.7 and 2.6 times the measured."}, "notes": ["BoltzTraP2 interpolated the bands from 126 irreducible k-points. The sums over the Fermi surface are at 300 K, without spin–orbit coupling. The plasma frequency is Drude's, unscreened. All electrons are taken to have one mean free path λ, which isn't calculated. Correlations that make electrons heavier are left out."], "values": {"plasma_frequency_eV": 2.26, "rms_fermi_velocity_1e5_m_per_s": 2.81, "resistivity_times_mean_free_path_1e-16_ohm_m2": 30.3, "lowest_plasma_frequency_eV": 2.21, "highest_plasma_frequency_eV": 2.29, "resistivity_times_mean_free_path_along_best_axis_1e-16_ohm_m2": 29.6, "resistivity_times_mean_free_path_along_worst_axis_1e-16_ohm_m2": 31.8}, "structure": {"cell": {"a": 6.545, "c": 7.692}, "sites": [["Ag", "4d", 0, 0.5, 0.25], ["Ba", "2a", 0, 0, 0], ["B", "2b", 0, 0, 0.5], ["S", "8i", 0.1746, 0.1746, 0.3627]], "relaxed_in": "r²SCAN", "starting_structure": "a calculated one from the Alexandria database"}, "ground_state": {"method": "r²SCAN", "program": "dft", "energy_above_hull_meV_per_atom": 16, "magnetic_order": "none"}, "notes_on_the_results": {"notes": ["The plasma frequency is 2.29 eV in the ab plane and 2.21 along c, with a root mean square of 2.26. On their own k-mesh, these sums have 0.51 states per eV and atom at the Fermi level.", "The resistivity times λ is 29.6 × 10⁻¹⁶ Ω m² in the ab plane and 31.8 along c, with a harmonic mean of 30.3."]}, "run_times": {"this_property": ["r²SCAN single point with band energies, 2 runs (8 atoms, 7×7×7 k-mesh): 22 s (bands at 50 k-points) and 39 s (bands at 126 k-points) on 4 vCPUs (AMD EPYC).", "r²SCAN single point with band energies (8 atoms, 7×7×7 k-mesh, bands at 320 k-points): 17 s on 16 vCPUs (AMD EPYC).", "BoltzTraP2, band interpolation and Boltzmann transport, 2 runs (8 atoms, 2 bands): 2 s (126 irreducible k-points) and 3 s (50 irreducible k-points) on 4 vCPUs (AMD EPYC).", "Together these used 8.9 vCPU-minutes."]}}